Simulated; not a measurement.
{"formula": "Ra5SrO6", "space_group": "C2/m", "property": "relaxed structure and formation energy", "method": {"name": "r²SCAN", "program": "dft", "known_error": "On oxides and halides in our tests, it missed measured formation enthalpies by 0.07 eV per atom and volumes by 1% on average."}, "notes": ["A learned potential took the relaxation's first steps, and DFT finished it. No distortion of lower symmetry was looked for, except any that an order of spins or orbitals brings, so the crystal may be unstable against one.", "The values with spin–orbit coupling rest on a further run, with no atom moved. All the others leave it out.", "The hull is built from a list of measured and predicted phases of these elements, in the same method. Most of those were relaxed by a learned potential and then loosely by DFT, which in a few left the potential's cell as it was.", "A label such as Ra1 counts that element's sites, in the structure's order.", "The formation energy is relative to bcc Ra, fcc Sr (ferromagnetic in r²SCAN, unlike the real metal; the moments lower that metal by about 8 meV per Sr atom) and O₂ molecules.", "Our list of phases has no other structure of this formula, so none was compared.", "Nearly all the compounds of Ra from which the hull is built are copies of like elements' compounds, so a missing competing phase is likelier than usual.", "Radium has no stable isotope, so this crystal is radioactive.", "The gap in r²SCAN is typically 20 to 30% too narrow, by our tests.", "With spin–orbit coupling a gap in r²SCAN is usually too narrow, so it needn't be nearer the real one than the gap without."], "values": {"formation_energy_eV_per_atom": -2.577, "energy_above_hull_meV_per_atom": 24, "cohesive_energy_eV_per_atom": 4.76, "band_gap_eV": 2.36, "gap_is_direct": true, "least_direct_gap_eV": 2.36, "density_g_per_cm3": 8.12, "volume_Å3_per_atom": 22.39, "magnetic_order": "none", "formation_energy_with_spin_orbit_eV_per_atom": -2.582, "band_gap_with_spin_orbit_eV": 2.24, "least_direct_gap_with_spin_orbit_eV": 2.24, "dimensions_of_bonding": 3, "is_polar": false, "nearest_neighbours_Å": {"Sr–O": 2.67, "Ra–O": 2.77}, "neighbours": {"Ra1": "6 O (4 at 2.81 and 2 at 2.94 Å) [RaO₆ octahedron, angles 84 to 96°]", "Ra2": "6 O (2 at 2.77, 2 at 2.80 and 2 at 3.00 Å) [RaO₆ octahedron, angles 85 to 93°]", "Ra3": "6 O (2 at 2.83, 2 at 2.84 and 2 at 2.86 Å) [RaO₆ octahedron, angles 84 to 93°]", "Sr": "6 O (4 at 2.67 and 2 at 2.69 Å) [SrO₆ octahedron]", "O1": "1 Sr at 2.69 Å and 5 Ra (2 at 2.77, 2 at 2.86 and 1 at 2.94 Å)", "O2": "1 Sr at 2.67 Å and 5 Ra at 2.80 to 3.00 Å"}, "shortest_distances_of_other_pairs_Å": {"Ra–Ra": 3.92, "Ra–Sr": 3.96}, "lowest_mixture_of_other_formulas": [{"formula": "RaO", "space_group": "Fm-3m", "share_of_atoms": 0.833, "formation_energy_eV_per_atom": -2.527, "structure_is_by_analogy": true}, {"formula": "SrO", "space_group": "Fm-3m", "share_of_atoms": 0.167, "formation_energy_eV_per_atom": -2.976, "structure_is_from": "the Materials Project"}], "energy_above_that_mixture_meV_per_atom": 24}, "structure": {"cell": {"a": 6.911, "b": 11.975, "c": 6.886, "beta": 109.44}, "sites": [["Ra", "2a", 0, 0, 0], ["Ra", "4g", 0, 0.3364, 0], ["Ra", "4h", 0, 0.1675, 0.5], ["Sr", "2d", 0, 0.5, 0.5], ["O", "4i", 0.2665, 0, 0.7447], ["O", "8j", 0.2362, 0.3434, 0.7397]], "relaxed_in": "r²SCAN", "before_relaxation": {"source": "a guess, made by putting other elements into another crystal's structure, with its cell estimated from like compounds, by learned potentials and a fit to DFT's volumes", "space_group": "C2/m", "cell": {"a": 6.91, "b": 11.999, "c": 6.886, "beta": 109.32}, "sites": [["Ra", "2a", 0, 0, 0], ["Ra", "4g", 0, 0.34, 0], ["Ra", "4h", 0, 0.1688, 0.5], ["Sr", "2d", 0, 0.5, 0.5], ["O", "4i", 0.2682, 0, 0.7495], ["O", "8j", 0.2336, 0.3445, 0.7363]]}}, "notes_on_the_results": {"notes": ["Through their 6 O, Ra1 and Ra2 each share edges with 10 Ra and 2 Sr, and corners with 4 Ra (Ra–O–Ra 174 to 175°) and 2 Sr. Through its 6 O, Ra3 shares edges with 9 Ra and 3 Sr, and corners with 6 Ra (Ra–O–Ra 174 to 175°). Through its 6 O, Sr shares edges with 12 Ra, and corners with 6 Ra.", "The relaxed crystal is itself among the listed phases, one built by analogy with a form of Ba₅SrO₆.", "No moments survive from a start with parallel spins.", "The band gap is direct, at the zone-boundary point k = (0, 1, 0). Here k is in the reciprocal axes of the conventional cell."]}, "run_times": {"relaxation_and_ground_state": ["The learned potential PET-MAD, first guess at the structure, which DFT may not use (12 atoms): 13 s on 4 vCPUs (Intel Xeon).", "r²SCAN single point, 3 runs (12 atoms): from 14 s (3×3×3 k-mesh) to 93 s (160 k-points) on 4 vCPUs (Intel Xeon), summing to 2.5 min.", "r²SCAN relaxation (12 atoms, 36 k-points, 6 steps): 3.5 min on 4 vCPUs (Intel Xeon).", "r²SCAN single point with band energies (12 atoms, 36 k-points, bands at 68 k-points): 17 s on 16 vCPUs (Intel Xeon).", "r²SCAN single point with band energies, 4 runs (12 atoms, 36 k-points): from 24 s to 44 s (both of those: bands at 17 k-points) on 4 vCPUs (Intel Xeon), summing to 2.2 min.", "r²SCAN+SOC single point with band energies, 2 runs (12 atoms, 3×3×3 k-mesh): 19 s (bands at 11 k-points) and 14 min (with a search for the band edges over many further k-points) on 16 vCPUs.", "Together these used 4.3 vCPU-hours."]}}